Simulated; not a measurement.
{"series": "Ions by the loss of NMe3 from B(NMe3)X2, in the gas", "what_changes": "the ligand X", "about": "These values are gathered from the members' own records, and the series may have further members that aren't given here. A pair of members is compared in the methods that have both. The methods disagree on it if two put it in opposite orders, each by more than any stated margin, and it's otherwise too close to tell if one is within that margin. Signs are counted likewise. A percentage is null where the mean size is within the margin. Agreement between methods doesn't show that they're right.", "quantities": [{"quantity": "the threshold at 0 K of dissociative ionisation, in eV", "methods_and_checks": ["A threshold is the least energy that an electron has to bring for the parts at rest, with no barrier or resonance calculated, and a negative one means that the step gives out energy. Single points in PySCF, in a triple-zeta basis with diffuse functions (quadruple zeta for CCSD(T)), on ωB97X-D3(BJ) structures, with a shared spin–orbit shift and, unless the value is vertical, zero-point energy. A member may never have been made. Each ion has the lowest form that any start reached. Other isomers weren't searched for, and may lie lower. The check that follows covers only the members that are marked as within it. On 16 measured thresholds of dissociative ionisation (of halomethanes, three hydrides and three carbonyls), ωB97M-V is off by a mean of 0.25 eV (2.1%), which passes the limit of 3% that was set beforehand, as do its trends."], "members": [{"member": "e⁻ + BH2(NMe3) → BH2⁺ + NMe3 + 2 e⁻ (X = H)", "ωB97M-V": 9.81, "PBE0-D3(BJ)": 10.17, "r²SCAN-D4": 10.29, "B2GP-PLYP-D3(BJ)": 9.83, "CCSD(T)": 9.93}, {"member": "e⁻ + BMe2(NMe3) → BMe2⁺ + NMe3 + 2 e⁻ (X = Me)", "ωB97M-V": 6.87, "PBE0-D3(BJ)": 7.12, "r²SCAN-D4": 7.14, "B2GP-PLYP-D3(BJ)": 6.99, "CCSD(T)": 7.2}, {"member": "e⁻ + BCl2(NMe3) → BCl2⁺ + NMe3 + 2 e⁻ (X = Cl)", "ωB97M-V": 8.63, "PBE0-D3(BJ)": 8.91, "r²SCAN-D4": 8.89, "B2GP-PLYP-D3(BJ)": 8.75, "CCSD(T)": 8.86}], "agreement": {"margin": 0.05, "all methods": {"on_each_member's_sign": {"agree": 3, "disagree": 0}, "on_each_pair's_order": {"agree": 3, "disagree": 0}}, "PBE0-D3(BJ) against ωB97M-V": {"on_each_member's_sign": {"agree": 3, "disagree": 0}, "on_each_pair's_order": {"agree": 3, "disagree": 0}, "mean_difference": 0.297, "mean_absolute_difference_as_percent_of_the_mean_size": 3.5, "mean_absolute_difference_in_changes_between_members_as_percent_of_their_mean_size": 3.7}, "r²SCAN-D4 against ωB97M-V": {"on_each_member's_sign": {"agree": 3, "disagree": 0}, "on_each_pair's_order": {"agree": 3, "disagree": 0}, "mean_difference": 0.337, "mean_absolute_difference_as_percent_of_the_mean_size": 4.0, "mean_absolute_difference_in_changes_between_members_as_percent_of_their_mean_size": 7.5}, "B2GP-PLYP-D3(BJ) against ωB97M-V": {"on_each_member's_sign": {"agree": 3, "disagree": 0}, "on_each_pair's_order": {"agree": 3, "disagree": 0}, "mean_difference": 0.0867, "mean_absolute_difference_as_percent_of_the_mean_size": 1.0, "mean_absolute_difference_in_changes_between_members_as_percent_of_their_mean_size": 3.4}, "CCSD(T) against ωB97M-V": {"on_each_member's_sign": {"agree": 3, "disagree": 0}, "on_each_pair's_order": {"agree": 3, "disagree": 0}, "mean_difference": 0.227, "mean_absolute_difference_as_percent_of_the_mean_size": 2.7, "mean_absolute_difference_in_changes_between_members_as_percent_of_their_mean_size": 7.1}}}, {"quantity": "the threshold at 0 K of dissociative attachment, with the electron on what remains, in eV", "methods_and_checks": ["A threshold is the least energy that an electron has to bring for the parts at rest, with no barrier or resonance calculated, and a negative one means that the step gives out energy. Single points in PySCF, in a triple-zeta basis with diffuse functions (quadruple zeta for CCSD(T)), on ωB97X-D3(BJ) structures, with a shared spin–orbit shift and, unless the value is vertical, zero-point energy. A member may never have been made. Each ion has the lowest form that any start reached. Other isomers weren't searched for, and may lie lower. Thresholds of attachment aren't checked against measurements."], "members": [{"member": "e⁻ + BH2(NMe3) → BH2⁻ + NMe3 (X = H)", "note": "The singlet of BH2⁻ lies too close to its triplet to be sure of its spin.", "ωB97M-V": 1.39, "PBE0-D3(BJ)": 1.34, "r²SCAN-D4": 1.26, "B2GP-PLYP-D3(BJ)": 1.47, "CCSD(T)": 1.46}, {"member": "e⁻ + BMe2(NMe3) → BMe2⁻ + NMe3 (X = Me)", "ωB97M-V": 0.94, "PBE0-D3(BJ)": 1.16, "r²SCAN-D4": 1.18, "B2GP-PLYP-D3(BJ)": 1.04, "CCSD(T)": 0.96}, {"member": "e⁻ + BCl2(NMe3) → BCl2⁻ + NMe3 (X = Cl)", "ωB97M-V": 0.0, "PBE0-D3(BJ)": 0.3, "r²SCAN-D4": 0.32, "B2GP-PLYP-D3(BJ)": 0.22, "CCSD(T)": 0.09}], "agreement": {"margin": 0.05, "all methods": {"on_each_member's_sign": {"agree": 2, "disagree": 0, "too_close_to_tell": 1}, "on_each_pair's_order": {"agree": 3, "disagree": 0}}, "PBE0-D3(BJ) against ωB97M-V": {"on_each_member's_sign": {"agree": 2, "disagree": 0, "too_close_to_tell": 1}, "on_each_pair's_order": {"agree": 3, "disagree": 0}, "mean_difference": 0.157, "mean_absolute_difference_as_percent_of_the_mean_size": 24.5, "mean_absolute_difference_in_changes_between_members_as_percent_of_their_mean_size": 25.2}, "r²SCAN-D4 against ωB97M-V": {"on_each_member's_sign": {"agree": 2, "disagree": 0, "too_close_to_tell": 1}, "on_each_pair's_order": {"agree": 3, "disagree": 0}, "mean_difference": 0.143, "mean_absolute_difference_as_percent_of_the_mean_size": 29.6, "mean_absolute_difference_in_changes_between_members_as_percent_of_their_mean_size": 32.4}, "B2GP-PLYP-D3(BJ) against ωB97M-V": {"on_each_member's_sign": {"agree": 2, "disagree": 0, "too_close_to_tell": 1}, "on_each_pair's_order": {"agree": 3, "disagree": 0}, "mean_difference": 0.133, "mean_absolute_difference_as_percent_of_the_mean_size": 17.2, "mean_absolute_difference_in_changes_between_members_as_percent_of_their_mean_size": 10.1}, "CCSD(T) against ωB97M-V": {"on_each_member's_sign": {"agree": 2, "disagree": 0, "too_close_to_tell": 1}, "on_each_pair's_order": {"agree": 3, "disagree": 0}, "mean_difference": 0.06, "mean_absolute_difference_as_percent_of_the_mean_size": 7.7, "mean_absolute_difference_in_changes_between_members_as_percent_of_their_mean_size": 5.0}}}]}